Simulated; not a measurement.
{"formula": "Mg2TaMoO6", "space_group": "R3", "property": "effective masses", "method": {"name": "r²SCAN+U without spin–orbit coupling or phonons, as the bare bands' conductivity masses, averaged over each edge's carriers at 300 K", "program": "Our DFT code and BoltzTraP2 26.3.1"}, "notes": ["A carrier's mass is the harmonic mean over directions.", "The distance to the next band is the least at one k-point, among the states within 0.1 eV of the edge.", "Spin–orbit coupling on its heavy atoms can change the masses markedly.", "The moments are held in their order, which a real crystal may have lost at 300 K. Another order, even of nearly the same energy, can halve or double a heavy mass.", "These masses can depend strongly on the U, and with the same U two codes differed by a quarter in one of our tests. Real carriers in such a crystal may hop as small polarons, which are left out.", "The remaining notes are on the crystal's structure and ground state.", "In r²SCAN+U, our DFT code puts Mo₂O₃, of which our lists have no measured sample, 0.2 eV per Mo below a mixture of Mo and MoO₂, with the metal at its fitted energy. VASP, whose U acts on other orbitals, puts it 0.1 eV above. So the energy of a reaction in which trivalent Mo changes its valence is unsure by a few tenths of an eV per Mo, which can bear on the energy above the hull.", "The gap in r²SCAN+U may be too narrow, but a U on Mo or W can also open a gap in a crystal that is really a metal.", "r²SCAN+U can choose the wrong magnetic order, or give one to a crystal that really has none."], "caution": "Some of these results are doubtful; see the notes after them.", "values": {"electron_mass_mₑ": 4.6, "electron_masses_by_direction_mₑ": {"in the ab plane": 5.7, "along c": 3.4}, "electron_density_of_states_mass_mₑ": 13, "effective_density_of_conduction_states_at_300_K_per_cm3": 1.1e+21, "distance_to_the_next_conduction_band_of_its_spin_eV": 0.03, "hole_mass_mₑ": 15, "hole_masses_by_direction_mₑ": {"in the ab plane": 12, "along c": 28}, "hole_density_of_states_mass_mₑ": 24, "effective_density_of_valence_states_at_300_K_per_cm3": 3e+21, "distance_to_the_next_valence_band_of_its_spin_eV": 0.0}, "structure": {"cell": {"a": 5.223, "c": 14.1}, "sites": [["Mg", "3a", 0, 0, 0], ["Mg", "3a", 0, 0, 0.4965], ["Ta", "3a", 0, 0, 0.2049], ["Mo", "3a", 0, 0, 0.7043], ["O", "9b", 0.0284, 0.3404, 0.2725], ["O", "9b", 0.0405, 0.6694, 0.7772]], "relaxed_in": "r²SCAN+U (U = 2.7 eV on Mo)", "starting_structure": "a calculated one from the Alexandria database"}, "ground_state": {"method": "r²SCAN+U", "program": "our DFT code", "energy_above_hull_meV_per_atom": 25, "magnetic_order": "antiferromagnetic"}, "notes_on_the_results": {"notes": ["The magnetic cell is twice as large as the crystal's primitive cell. That folds the bands, so the next band can be the same one, brought from another wavevector."], "on_the_method": {"known_error": "We have no test on magnets or on bands as narrow as its electrons' and holes', whose masses depend strongly on the functional and the U, and whose real carriers often hop as small polarons."}}, "run_times": {"this_property": ["Our DFT code, r²SCAN+U single point with band energies, 7 runs (20 atoms, 196 k-points, spin-polarised): from 15 s (bands at 1 k-point) to 2.1 min (bands at 320 k-points) on 16 vCPUs (AMD EPYC), summing to 7.0 min.", "BoltzTraP2, band interpolation and Boltzmann transport (20 atoms, 14 bands, 636 irreducible k-points): 48 s on 4 vCPUs (AMD EPYC).", "Together these used 1.9 vCPU-hours."]}}